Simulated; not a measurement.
{"formula": "Y6MnAl2", "space_group": "P-62m", "property": "electric field gradients and quadrupole couplings", "method": {"name": "r²SCAN", "program": "dft", "known_error": "In our tests on 74 crystals, none a known magnet or with a U, 83 quadrupole couplings lay typically 10% from the measured ones, but small ones can be far off, and in four salts with nearly degenerate d orbitals Fe's Mössbauer splittings were mostly 1.6 to 3 times too large."}, "notes": ["The gradients are for atoms at rest. Vzz is the tensor's principal value of largest size. A coupling is the size of eQVzz/h, for the isotope's tabulated quadrupole moment Q (Stone, IAEA, INDC(NDS)-0833, 2021). A site's number counts its element's sites in the structure's order.", "The gradients are those of the magnetic state, whose order, uneven filling of the orbitals or slight distortion can give a site a gradient or an asymmetry that the structure's symmetry forbids. Where it makes a site's atoms differ, the largest is given. An NQR line leaves out the hyperfine field of that order, which would split it.", "The remaining notes are on the crystal's structure and ground state.", "r²SCAN can give a metal moments that are too large, or that the real one lacks, and can choose the wrong order."], "caution": "Some of these results are doubtful; see the notes after them.", "structure": {"cell": {"a": 8.586, "c": 3.896}, "sites": [["Y", "3f", 0.4009, 0, 0], ["Y", "3g", 0.7421, 0, 0.5], ["Mn", "1a", 0, 0, 0], ["Al", "2d", "1/3", "2/3", 0.5]], "relaxed_in": "r²SCAN", "starting_structure": "a calculated one from the Alexandria database"}, "values": {"sites": {"Y1": {"Vzz_1e21_V_per_m2": -3.41, "asymmetry": 0.16}, "Y2": {"Vzz_1e21_V_per_m2": 1.85, "asymmetry": 0.63}, "Mn": {"Vzz_1e21_V_per_m2": 4.07, "asymmetry": 0.0, "isotope": "55Mn", "quadrupole_coupling_size_MHz": 32.5, "highest_NQR_line_MHz": 9.75}, "Al": {"Vzz_1e21_V_per_m2": 3.47, "asymmetry": 0.0, "Vzz_axis": "along c", "isotope": "27Al", "quadrupole_coupling_size_MHz": 12.3, "highest_NQR_line_MHz": 3.69}}}, "ground_state": {"method": "r²SCAN", "program": "dft", "energy_above_hull_meV_per_atom": 38, "magnetic_order": "ferrimagnetic"}, "notes_on_the_results": {"notes": ["By Löwdin's projections, Al's p orbital along the axis of Vzz holds 0.72 electrons, and the two across it 0.98 each on average. These counts move charge from anions to cations, so they compare only between sites with like neighbours, and to about 0.03 electron. In our tests such counts followed large changes of a gradient, but not always those of about 10%.", "At Y1, Y2 and Mn, a coarser mesh of k-points may change the gradient by up to a quarter, or by 0.04 × 10²¹ V/m² where it is small."]}, "run_times": {"this_property": ["r²SCAN single point with electric field gradients, 2 runs (9 atoms, spin-polarised): 52 s (1,024 k-points) and 85 s (2,100 k-points) on 16 vCPUs (AMD EPYC).", "r²SCAN single point (9 atoms, 468 k-points, spin-polarised): 81 s on 4 vCPUs (AMD EPYC).", "Together these used 42 vCPU-minutes."]}}